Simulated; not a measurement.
{"series": "The intrinsic stacking fault on (1 1 1) in fcc Cu(1−x)Ti(x)", "what_changes": "the composition", "about": "These values are gathered from the members' own records, and the series may have further members that aren't given here. A pair of members is compared in the methods that have both. The methods disagree on it if two put it in opposite orders, each by more than any stated margin, and it's otherwise too close to tell if one is within that margin. Signs are counted likewise. A percentage is null where the mean size is within the margin. Agreement between methods doesn't show that they're right.", "quantities": [{"quantity": "the fault's energy, in mJ/m²", "methods_and_checks": ["r²SCAN relaxed a member in the DFT code, with plane waves and PAW, and any other functional is a single point on that structure, scaled to its own volume but for HSE06 and TASK. The changes from the pure host missed their check against six measured alloys, of Cu, Ag, Ni and Ge. All fell, as measured, but five fell too far, and the median error was 91% (19 mJ/m²). In Cu that can take the energy below zero, where the measured ones stay positive. The one semiconductor was GeSi, whose measured change is within its own error. Real alloys needn't be random."], "members": [{"member": "x = 0", "r2SCAN": 48.1, "PBEsol": 46.1, "RPBE": 36.2}, {"member": "x = 0.083", "note": "Its 3 quasirandom cells span 22.0 mJ/m². For 16 of the structures r²SCAN's search found a state with moments on most atoms of an element, of up to 0.6 μB, and up to 1.9 meV an atom lower. The host isn't a magnet, so that was taken as the functional's error, and the state without spin is given. Other structures kept more local moments, so their energies may be too low against these. In RPBE a state with moments on most atoms of an element lay lower, and was set aside for the one without spin. r²SCAN gave atoms moments of up to 0.52 μB, though the host isn't a magnet. It tends to overstate metals' magnetism.", "r2SCAN": 33.6, "PBEsol": 31.0, "RPBE": 29.9}], "agreement": {"margin": 3.0, "all methods": {"on_each_member's_sign": {"agree": 2, "disagree": 0}, "on_each_pair's_order": {"agree": 1, "disagree": 0}}, "PBEsol against r2SCAN": {"on_each_member's_sign": {"agree": 2, "disagree": 0}, "on_each_pair's_order": {"agree": 1, "disagree": 0}, "mean_difference": -2.3, "mean_absolute_difference_as_percent_of_the_mean_size": 5.6, "mean_absolute_difference_in_changes_between_members_as_percent_of_their_mean_size": 4.1}, "RPBE against r2SCAN": {"on_each_member's_sign": {"agree": 2, "disagree": 0}, "on_each_pair's_order": {"agree": 1, "disagree": 0}, "mean_difference": -7.8, "mean_absolute_difference_as_percent_of_the_mean_size": 19.1, "mean_absolute_difference_in_changes_between_members_as_percent_of_their_mean_size": 56.6}}}]}